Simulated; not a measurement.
{"material": "amorphous Si₇₉Zr₁₆Al₅ oxynitride with 46% N", "nominal_atomic_percent": {"Al": 1.92, "N": 28.35, "O": 33.28, "Si": 30.32, "Zr": 6.14}, "how_its_cells_were_made": "The learned potential PET-MAD-S 1.6 cooled 6 melts of about 99 atoms (starting temperature 3900 to 4200 K) at 85 to 92 K/ps, with its pressure corrected to DFT's, to 45% of their starting temperature, and then to 300 K in a few ps. VASP, in r²SCAN+rVV10 without spin, then relaxed each glass's atoms and volume at 0 K. Springs kept the hot anions from pairing. So fast a quench leaves more disorder than a real glass has, and the composition may really crystallise or unmix.", "cell": "Number 1 of 6. One cell's values scatter about the glass's.", "atoms_in_the_cell": {"Al": 2, "N": 28, "O": 33, "Si": 30, "Zr": 6}, "structure": {"method": "A learned potential's quench, last relaxed in r²SCAN+rVV10 by our DFT code.", "cubic_cell_side_angstrom": 10.701, "positions_angstrom": {"Al": [[0.58, 9.6, 5.25], [10.1, 5.14, 2.83]], "N": [[3.33, 3.72, 7.36], [7.55, 5.01, 9.74], [5.56, 2.85, 10.46], [10.33, 8.61, 8.6], [1.19, 5.29, 5.99], [7.49, 9.0, 7.86], [1.62, 6.38, 0.42], [6.3, 0.56, 9.06], [4.76, 8.8, 4.56], [7.32, 6.42, 1.51], [0.9, 6.12, 3.17], [10.08, 9.65, 3.88], [4.95, 8.65, 1.85], [7.92, 2.27, 0.03], [9.25, 4.43, 1.36], [9.0, 2.1, 2.83], [1.5, 7.99, 5.33], [9.94, 2.13, 5.57], [1.05, 1.46, 3.24], [10.66, 2.21, 0.46], [1.09, 0.3, 9.35], [9.4, 8.19, 1.52], [3.37, 2.34, 4.78], [1.27, 8.61, 1.74], [10.53, 10.44, 6.72], [3.8, 3.1, 2.03], [9.49, 6.38, 10.13], [5.43, 6.25, 3.66]], "O": [[7.26, 10.35, 4.69], [5.27, 1.77, 6.71], [6.21, 6.62, 6.19], [8.77, 6.64, 7.52], [8.07, 4.22, 5.41], [3.71, 0.56, 3.13], [9.69, 4.38, 8.04], [7.56, 8.43, 3.44], [10.55, 3.88, 3.98], [2.27, 0.88, 0.9], [5.1, 5.2, 1.08], [3.71, 6.19, 6.03], [9.0, 6.29, 3.58], [2.16, 9.34, 7.68], [6.74, 4.04, 2.83], [9.78, 1.71, 8.39], [8.72, 8.47, 5.83], [5.81, 1.7, 3.7], [3.42, 1.62, 9.33], [3.15, 7.01, 2.88], [2.17, 10.49, 5.16], [2.44, 6.01, 8.43], [1.28, 3.03, 8.96], [3.55, 9.75, 10.29], [3.35, 4.31, 10.12], [4.0, 7.13, 10.26], [6.97, 3.06, 8.18], [6.15, 0.39, 1.25], [7.86, 1.07, 6.79], [10.43, 10.62, 1.41], [5.91, 8.77, 10.04], [5.06, 9.26, 7.4], [5.23, 4.11, 5.45]], "Si": [[2.59, 5.28, 6.96], [4.3, 2.22, 3.26], [8.89, 5.59, 8.76], [7.03, 3.44, 9.75], [8.55, 9.35, 4.42], [1.78, 7.04, 2.02], [9.14, 2.73, 1.16], [2.83, 6.03, 10.04], [6.15, 5.46, 2.31], [4.56, 7.69, 3.2], [5.21, 5.74, 5.29], [8.97, 8.28, 7.6], [8.35, 7.32, 2.5], [2.45, 1.02, 4.15], [6.44, 1.32, 10.68], [9.53, 1.1, 6.88], [10.35, 2.25, 3.9], [0.67, 9.87, 8.11], [4.26, 2.92, 6.12], [1.25, 6.45, 4.76], [8.38, 5.57, 0.45], [2.64, 0.37, 10.11], [10.51, 9.24, 2.26], [2.88, 3.1, 8.92], [0.8, 1.13, 1.51], [4.55, 8.55, 0.18], [0.26, 1.84, 9.5], [4.5, 3.74, 0.71], [6.17, 9.58, 8.69], [6.59, 1.57, 7.69]], "Zr": [[9.89, 4.21, 6.09], [5.7, 10.27, 3.04], [6.49, 8.55, 6.02], [3.22, 8.76, 6.13], [7.5, 2.83, 4.13], [0.05, 7.84, 10.58]]}}, "density": {"method": "The volume that VASP's r²SCAN+rVV10 gave after the learned potential's quench.", "known_error": "It was 4% from the measured density (root mean square) in 45 oxide glasses and dense films.", "g_per_cm3": 3.2}, "thermal_conductivity": {"method": "Calculated by the harmonic theory of Allen and Feldman, in r²SCAN+rVV10 without spin, by our plane-wave PAW DFT code. That relaxed the cell's atoms again at its volume, to 0.003 eV/Å, and found its force constants by perturbation theory, at 500 eV and Γ. They were interpolated to 4×4×4 wavevectors, with the long-ranged forces of the Born charges. A mode's diffusivity sums its couplings to the others by the heat flux, and we gave that sum's delta function a Gaussian's standard deviation of 1.6 meV, which is four spacings of the lower half of the modes. The modes have Bose–Einstein statistics, and the structure is frozen at every temperature. Anharmonicity, the long free paths of sound waves, any electrons' heat and a film's interfaces are left out.", "known_error": "It usually reads low, and it failed its check on films. For about 55 bulk oxide glasses at room temperature, it gave a median 0.8 of the measured value, and 0.65 to 1.1 for eight in ten. About a quarter of those were measured as diffusivities, which we multiplied by our own heat capacities. For 19 oxide and nitride films the median was 0.8 too, but that range was 0.5 to 1.6, and it predicted the changes between one laboratory's films no better than assuming none. In–Zn and In–Ga–Zn oxides read 0.45 to 0.75, and no oxide of Hf or Zr could be checked. Other temperatures are nearly unchecked, and the cold values can be much lower still, as Si₃N₄'s was at 100 K.", "at_300_k_w_per_m_k": 1.0, "along_x_y_and_z_at_300_k_w_per_m_k": [0.891, 0.962, 1.16], "by_temperature_w_per_m_k": {"100 K": 0.432, "150 K": 0.646, "200 K": 0.802, "250 K": 0.917, "300 K": 1.0, "400 K": 1.12, "500 K": 1.19, "600 K": 1.23}}, "dielectric_response": {"method": "Perturbation theory in r²SCAN+rVV10 by our DFT code, on a shifted 2×2×2 mesh, with the ions' part from the harmonic modes at Γ. One soft mode can dominate that part in a cell.", "known_error": "These weren't themselves checked against measurements. In 356 oxide cells both constants were a median 2% above those of a method in VASP, whose static constant erred by about 25% against measured oxides. That one was 1.6 to 1.8 times too high for five of nine films with much La or Zr, and only 0.4 to 0.6 of the four highest measured constants, those of Nb₂O₅, SrTa₂O₆, LaLuO₃ and a bismuth borate.", "electronic_dielectric_constant": 3.5, "static_dielectric_constant": 8.15, "mean_born_charges_e": {"Al": 2.64, "N": -2.34, "O": -2.01, "Si": 3.32, "Zr": 4.52}}, "run_times": ["r²SCAN+rVV10 relaxation, perturbation theory with a field and Allen–Feldman sums in our DFT code (99 atoms): 447 s on 16 vCPUs (AMD EPYC)."]}